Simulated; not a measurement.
{"formula": "SrAuAl", "space_group": "P-6m2", "property": "relaxed structure and formation energy", "method": {"name": "r²SCAN", "program": "our DFT code", "known_error": "On alloys and other crystals with few anions or none in our tests, it missed measured formation enthalpies by 0.05 eV per atom and volumes by 1.5% on average. Its competing phases and elements may have used any of our builds. Put on one zero, their energies agreed within 0.13 meV per atom in nine of ten, but about one magnetic run in fifty ended in another state."}, "notes": ["A learned potential took the relaxation's first steps, and DFT finished it. No distortion of lower symmetry was looked for, except any that an order of spins or orbitals brings, so the crystal may be unstable against one.", "The values with spin–orbit coupling rest on a further run, with no atom moved. All the others leave it out. In our tests on six compounds, our DFT code and VASP differed by 0.01 eV per atom on average in the coupling's effect on the formation energy.", "The hull is built from a list of measured and predicted phases of these elements, in the same method. Most of those were relaxed by a learned potential and then loosely by DFT, which in a few left the potential's cell as it was.", "In our tests the cohesive energies of 22 transition metals missed by 0.4 eV per atom on average, and a compound carries its elements' errors in proportion.", "The states at the Fermi level are averaged over about 0.1 eV.", "The formation energy is relative to fcc Sr (ferromagnetic in r²SCAN, unlike the real metal; the moments lower that metal by about 8 meV per Sr atom), fcc Au and fcc Al."], "structure": {"cell": {"a": 4.504, "c": 4.424}, "sites": [["Sr", "1a", 0, 0, 0], ["Au", "1d", "1/3", "2/3", 0.5], ["Al", "1f", "2/3", "1/3", 0.5]], "relaxed_in": "r²SCAN", "before_relaxation": {"source": "a calculated one from the Alexandria database", "space_group": "P-6m2", "cell": {"a": 4.503, "c": 4.518}, "sites": [["Sr", "1a", 0, 0, 0], ["Au", "1d", "1/3", "2/3", 0.5], ["Al", "1f", "2/3", "1/3", 0.5]]}}, "values": {"formation_energy_eV_per_atom": -0.634, "energy_above_hull_meV_per_atom": 48, "cohesive_energy_eV_per_atom": 3.57, "band_gap_eV": 0.0, "states_at_fermi_level_per_eV_per_atom": 0.58, "unenhanced_sommerfeld_coefficient_mJ_per_K2_per_mol_of_atoms": 1.36, "density_g_per_cm3": 6.65, "volume_Å3_per_atom": 25.91, "magnetic_order": "none", "formation_energy_with_spin_orbit_eV_per_atom": -0.656, "band_gap_with_spin_orbit_eV": 0.0, "states_at_fermi_level_with_spin_orbit_per_eV_per_atom": 0.59, "dimensions_of_bonding": 3, "is_polar": false, "nearest_neighbours_Å": {"Au–Al": 2.6, "Sr–Au": 3.41}, "neighbours": {"Sr": "6 Au at 3.41 Å and 6 Al at 3.41 Å", "Au": "3 Al at 2.60 Å and 6 Sr at 3.41 Å", "Al": "3 Au at 2.60 Å and 6 Sr at 3.41 Å"}, "lowest_mixture_of_other_formulas": [{"formula": "SrAuAl3", "space_group": "I4mm", "share_of_atoms": 0.556, "formation_energy_eV_per_atom": -0.539, "structure_is_by_analogy": true}, {"formula": "SrAu", "space_group": "P2_1/m", "share_of_atoms": 0.444, "formation_energy_eV_per_atom": -0.822, "structure_is_from": "the Materials Project"}], "energy_above_that_mixture_meV_per_atom": 31}, "notes_on_the_results": {"notes": ["The crystal lies 48 meV per atom above another structure of this formula, one from Alexandria in space group P2_13. That structure has a formation energy of −0.682 eV per atom and 26.6 Å³ per atom, and is listed with 12 atoms in its primitive cell. On its own mesh of k-points, that structure's gap is zero in r²SCAN.", "No lower state came from starting with parallel or opposed spins. The first, coarse run had moments, which died in the relaxation."]}, "run_times": {"relaxation_and_ground_state": ["The learned potential PET-MAD, first guess at the structure, which DFT may not use (3 atoms): 10 s on 4 vCPUs (Intel Xeon).", "Our DFT code, r²SCAN single point, 8 runs: from 7 s (3 atoms, 8×8×8 k-mesh, light settings) to 45 s (6 atoms, 256 k-points, spin-polarised, light settings) on 4 vCPUs (Intel Xeon), summing to 2.4 min.", "Our DFT code, r²SCAN relaxation, 2 runs (3 atoms, 648 k-points, spin-polarised, 6 steps): 22 to 25 s each on 4 vCPUs (Intel Xeon).", "Our DFT code, r²SCAN relaxation (3 atoms, 15×15×15 k-mesh, 7 steps): 17 s on 16 vCPUs (Intel Xeon).", "Our DFT code, r²SCAN single point with band energies (3 atoms, 9×9×9 k-mesh, bands at 236 k-points): 14 s on 4 vCPUs (Intel Xeon).", "Our DFT code, r²SCAN single point with density of states (3 atoms, 13×13×13 k-mesh): 21 s on 4 vCPUs (Intel Xeon).", "Our DFT code, r²SCAN+SOC single point with density of states (3 atoms, 13×13×13 k-mesh): 10 s on 16 vCPUs (AMD EPYC).", "Together these used 23 vCPU-minutes."]}}